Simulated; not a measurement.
{"formula": "NaSc(HPO4)2", "space_group": "Cc", "property": "surface energy and band edges", "of": {"face": "(1 1 0)", "terminations": ["O, with Na (out of NaScH2O) at 0.19 Å and H at 0.43 Å beneath it as cut", "ScH2O (out of NaScH2O), with O at 0.47 Å beneath it as cut"]}, "method": {"name": "r²SCAN on a slab", "program": "dft"}, "notes": ["The cut isn't flat, but goes round some atoms.", "The slab's two sides differ, so its energy and stress are their means, and any pair of numbers is in the order of the terminations.", "The slab is bare and stoichiometric. A learned potential (PET-OMat) chose its cut.", "The remaining notes are on the crystal's structure and ground state.", "The gap in r²SCAN is typically 20 to 30% too narrow, by our tests."], "caution": "Some of these results are doubtful; see the notes after them.", "structure": {"cell": {"a": 10.41, "b": 16.367, "c": 9.067, "beta": 122.83}, "sites": [["Na", "4a", 0, 0.1726, 0], ["Na", "4a", 0.0625, 0.311, 0.5822], ["Sc", "4a", 0.4321, 0.1118, 0.3296], ["Sc", "4a", 0.4593, 0.3645, 0.8644], ["H", "4a", 0.2472, 0.0615, 0.9674], ["H", "4a", 0.2437, 0.384, 0.1572], ["H", "4a", 0.3259, 0.4915, 0.4528], ["H", "4a", 0.3732, 0.0783, 0.7653], ["P", "4a", 0.1182, 0.0018, 0.7166], ["P", "4a", 0.139, 0.4838, 0.6911], ["P", "4a", 0.2646, 0.2749, 0.0404], ["P", "4a", 0.3352, 0.1904, 0.6165], ["O", "4a", 0.0022, 0.0411, 0.5411], ["O", "4a", 0.0504, 0.0766, 0.2363], ["O", "4a", 0.0979, 0.4543, 0.0461], ["O", "4a", 0.0972, 0.2939, 0.9], ["O", "4a", 0.1462, 0.0663, 0.8612], ["O", "4a", 0.1656, 0.1915, 0.5489], ["O", "4a", 0.2292, 0.4646, 0.3658], ["O", "4a", 0.2449, 0.4163, 0.702], ["O", "4a", 0.2724, 0.0144, 0.2377], ["O", "4a", 0.2815, 0.1898, 0.1179], ["O", "4a", 0.3154, 0.6626, 0.6978], ["O", "4a", 0.3676, 0.2859, 0.9711], ["O", "4a", 0.362, 0.1594, 0.478], ["O", "4a", 0.4089, 0.2739, 0.68], ["O", "4a", 0.4204, 0.1328, 0.7847], ["O", "4a", 0.4959, 0.0559, 0.1678]], "relaxed_in": "r²SCAN", "starting_structure": "a measured one from the Crystallography Open Database", "slab": {"atoms": 168, "thickness_A": 23.1, "surface_cell": {"a": 9.07, "b": 9.7, "gamma": 73.1}}}, "values": {"mean_surface_energy_J_per_m2": null, "ionisation_energy_eV": null, "electron_affinity_eV": null}, "ground_state": {"method": "r²SCAN", "program": "dft", "energy_above_hull_meV_per_atom": 0, "magnetic_order": "none"}, "notes_on_the_results": {"notes": ["As cut, the slab has an electric field inside, from a polar cut or from charge that passes between its sides, and it wasn't relaxed. Another termination of this face needn't have one. Such a field tilts a slab's levels, and makes its energy depend on its thickness. So its figures are unreliable, and none is given as a value.", "The cut breaks 5.9 Na–O (2.33 to 3.06 Å) and 5.9 Sc–O (2.07 to 2.13 Å) bonds per nm², besides 3.6 H···O (1.73 to 1.75 Å) hydrogen bonds, for the two new faces together."], "on_the_method": {"known_error": "None applies, since it gives no value."}}, "run_times": {"this_property": ["The learned potential PET-OMat, first guess at the structure, which DFT may not use (56 atoms): 75 s on 4 vCPUs (AMD EPYC).", "The learned potential PET-OMat, screening and relaxations of candidate slabs, 6 runs: from 7.0 min (at most 128 atoms, 1 face) to 32 min (at most 200 atoms, 7 faces) on 16 vCPUs (AMD EPYC), summing to 84 min.", "r²SCAN relaxation in a fixed cell, 2 runs (4 k-points, cell with vacuum): 71 s (168 atoms, 8 steps) and 86 s (112 atoms, 11 steps) on 16 vCPUs (AMD EPYC).", "r²SCAN single point, 26 runs: from 16 s (56 atoms, 20 k-points) to 15 min (168 atoms, 30 k-points, cell with vacuum) on 16 vCPUs, summing to 1.8 h.", "r²SCAN single point with band energies, 2 runs: 9 s (56 atoms, 16 k-points, bands at 1 k-point) and 6.7 min (168 atoms, 9 k-points, bands at 14 k-points, cell with vacuum) on 16 vCPUs.", "r²SCAN single point with band energies (56 atoms, 8 k-points, bands at 1 k-point): 36 s on 4 vCPUs (Intel Xeon).", "HSE06 single point with band energies (56 atoms, 8 k-points, bands at 2 k-points): 40 s on 16 vCPUs (AMD EPYC).", "HSE06 single point (112 atoms, 4 k-points, cell with vacuum): 6.0 min on 16 vCPUs (Intel Xeon).", "Together these used 56 vCPU-hours.", "These runs were for 8 cuts of its faces together."]}}